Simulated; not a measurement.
{"formula": "In3AlO6", "space_group": "R-3", "property": "surface energy and band edges", "of": {"face": "(1 0 -1 1)", "terminations": ["O, with In at 0.29 Å, O at 0.56 Å and O at 1.29 Å beneath it as cut", "InO2, with Al at 0.45 Å beneath it as cut"]}, "method": {"name": "r²SCAN on a slab", "program": "dft"}, "notes": ["The cut breaks 15.7 In–O (2.13 to 2.26 Å) and 2.6 Al–O (1.94 Å) bonds per nm², for the two new faces together.", "The slab's two sides differ, so its energy and stress are their means, and any pair of numbers is in the order of the terminations.", "The slab is bare and stoichiometric. A learned potential (PET-OMat) chose its cut.", "The remaining notes are on the crystal's structure and ground state.", "The gap of an oxide of Zn, Cd, In or tetravalent Sn in r²SCAN is often half the real one."], "caution": "Some of these results are doubtful; see the notes after them.", "values": {"mean_surface_energy_J_per_m2": null, "ionisation_energy_eV": null, "electron_affinity_eV": null}, "structure": {"cell": {"a": 8.851, "c": 10.459}, "sites": [["In", "18f", 0.0422, 0.267, 0.2066], ["Al", "3a", 0, 0, 0], ["Al", "3b", 0, 0, 0.5], ["O", "18f", 0.0246, 0.1979, 0.4031], ["O", "18f", 0.0265, 0.1829, 0.8877]], "relaxed_in": "r²SCAN", "starting_structure": "a calculated one from the Alexandria database", "slab": {"atoms": 60, "thickness_A": 18.5, "surface_cell": {"a": 6.19, "b": 6.19, "gamma": 91.3}}}, "ground_state": {"method": "r²SCAN", "program": "dft", "energy_above_hull_meV_per_atom": 25, "magnetic_order": "none"}, "notes_on_the_results": {"notes": ["As cut, the slab has an electric field inside, from a polar cut or from charge that passes between its sides, and it wasn't relaxed. Another termination of this face needn't have one. Such a field tilts a slab's levels, and makes its energy depend on its thickness. So its figures are unreliable, and none is given as a value."], "on_the_method": {"known_error": "None applies, since it gives no value."}}, "run_times": {"this_property": ["The learned potential PET-OMat, first guess at the structure, which DFT may not use (20 atoms): 10 s on 4 vCPUs (AMD EPYC).", "The learned potential PET-OMat, screening and relaxations of candidate slabs, 5 runs: from 2.4 min (at most 200 atoms, 1 face) to 6.0 min (at most 128 atoms, 13 faces) on 16 vCPUs, summing to 19 min.", "r²SCAN relaxation in a fixed cell, 7 runs (cell with vacuum): from 39 s (120 atoms, 3 k-points, 5 steps) to 13 min (200 atoms, 18 k-points, 6 steps) on 16 vCPUs (AMD EPYC), summing to 26 min.", "r²SCAN single point, 24 runs: from 10 s (40 atoms, 36 k-points) to 18 min (200 atoms, 36 k-points, cell with vacuum) on 16 vCPUs (AMD EPYC), summing to 84 min.", "r²SCAN single point, 3 runs (20 atoms): from 10 s (4×4×4 k-mesh) to 16 s (72 k-points) on 4 vCPUs (AMD EPYC), summing to 41 s.", "r²SCAN single point with band energies, 3 runs (cell with vacuum): from 3.1 min (180 atoms, 8 k-points, bands at 11 k-points) to 20 min (200 atoms, 36 k-points, bands at 17 k-points) on 16 vCPUs (AMD EPYC), summing to 27 min.", "r²SCAN single point with band energies, 2 runs (20 atoms, bands at 1 k-point): 7 s (32 k-points) and 8 s (54 k-points) on 4 vCPUs (AMD EPYC).", "HSE06 single point with band energies (20 atoms, 54 k-points, bands at 2 k-points): 59 s on 16 vCPUs (Intel Xeon).", "HSE06 single point, 2 runs (120 atoms, cell with vacuum): 62 min (2 k-points) and 2.3 h (8 k-points) on 32 vCPUs.", "HSE06 single point (80 atoms, 4 k-points, cell with vacuum): 52 min on 16 vCPUs (AMD EPYC).", "Together these used 163 vCPU-hours.", "These runs were for 5 cuts of its faces together."]}}